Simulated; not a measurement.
{"formula": "K6ZnO4", "space_group": "P6_3mc", "property": "orbital make-up of the electronic states", "method": {"name": "r²SCAN, with Löwdin's projections of the states", "program": "our DFT code", "known_error": "In our tests on 61 crystals, our DFT code and VASP agreed within 0.05 eV on a centre and 1 point on a share nine times in ten, but another choice of orbitals often changes a share by 10 to 60% of itself, and typically moves a centre by 0.1 eV, or by 0.3 for an early metal's d and 0.7 for a metal's p."}, "notes": ["Our DFT code projects the states on free atoms' orbitals, made orthogonal by Löwdin's method, and our own script averages over energy, so counts and shares are approximate.", "A shell's centre is the mean energy of the middle 80% of its filled states, over all its element's atoms, and its marks are the means around their 10% and 90% points. Its count includes its share of the bonds, so a formally empty shell has one too.", "What a shell has below the lowest energy that is counted, as in the 2s bands of N, O and F, is left out, so its count can be short.", "In our tests against measurement (in arXiv:1505.05245 and arXiv:2007.11150), r²SCAN put the d states of Zn and Cd 1.6 to 3.2 eV too high.", "Energies are from the valence-band top, and states are counted down to −12 eV, or −17 for K 3p and Zn 3d. A shell may have gaps between its marks, so its centre is a mean and needn't be a level. Weight in a distant band can pull a mark far out, and the centre too.", "The shares of the highest filled and the lowest empty state are means over any states that are degenerate with them. Those within 0.3 eV can differ, since a flatter band nearby can outweigh that state.", "The remaining notes are on the crystal's structure and ground state.", "The gap of an oxide of Zn, Cd, In or tetravalent Sn in r²SCAN is often half the real one."], "caution": "Some of these results are doubtful; see the notes after them.", "structure": {"cell": {"a": 8.417, "c": 6.551}, "sites": [["K", "6c", 0.1456, 0.8544, 0], ["K", "6c", 0.465, 0.535, 0.3274], ["Zn", "2b", "1/3", "2/3", 0.7172], ["O", "2b", "1/3", "2/3", 0.0247], ["O", "6c", 0.2002, 0.7998, 0.6174]], "relaxed_in": "r²SCAN", "starting_structure": "a calculated one from the Alexandria database"}, "values": {"filled_shells": {"K 3p": {"electrons_per_atom": 6.0, "centre_eV": -13.3, "lower_mark_eV": -13.9, "upper_mark_eV": -12.9}, "Zn 3d": {"electrons_per_atom": 10.0, "centre_eV": -4.4, "lower_mark_eV": -4.5, "upper_mark_eV": -3.0}, "O 2p": {"electrons_per_atom": 5.4, "centre_eV": -0.69, "lower_mark_eV": -2.3, "upper_mark_eV": -0.1}}, "shares_within_0.3_eV_of_the_valence_band_top_percent": {"O 2p": 86, "Zn 3d": 7, "the rest": 7}, "shares_within_0.3_eV_of_the_conduction_band_bottom_percent": {"O 2p": 6, "the rest": 94}, "shares_of_the_highest_filled_state_percent": {"O 2p": 88, "Zn 3d": 8, "the rest": 4}, "shares_of_the_lowest_empty_state_percent": {"O 2p": 1, "the rest": 99}}, "ground_state": {"method": "r²SCAN", "program": "our DFT code", "energy_above_hull_meV_per_atom": 0, "magnetic_order": "none"}, "notes_on_the_results": {"notes": ["The highest energy at which K 3p holds most of the states is −12.67 eV, and the next band begins 8.15 eV above that.", "The rest of the states lies in shells that aren't named, such as most elements' outer s, or in no orbital, as between the atoms. At the conduction-band bottom it is so large that the named shells are a poor description. Most metals' empty p shells aren't projected on, so their neighbours' counts and shares take in part of that weight."]}, "run_times": {"this_property": ["Our DFT code, r²SCAN single point with density of states (22 atoms, 4×4×4 k-mesh, 576-point k-mesh for the density of states): 76 s on 16 vCPUs (Intel Xeon)."]}}